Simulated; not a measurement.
{"series": "Loss of L from AlBr3L as a neutral molecule, in the gas", "what_changes": "the ligand L", "about": "These values are gathered from the members' own records, and the series may have further members that aren't given here. A pair of members is compared in the methods that have both. The methods disagree on it if two put it in opposite orders, each by more than any stated margin, and it's otherwise too close to tell if one is within that margin. Signs are counted likewise. A percentage is null where the mean size is within the margin. Agreement between methods doesn't show that they're right.", "quantities": [{"quantity": "the reaction's enthalpy at 298 K, in kJ/mol", "methods_and_checks": ["Single points, in Gaussian bases, on PBE0-D3(BJ) structures, with shared vibrational and spin–orbit terms. CCSD(T) is in a triple-zeta basis, with MP2's correction to quadruple zeta. A member may never have been made. The check that follows covers only the members that are marked as within it. On 25 measured binding enthalpies of neutral ligands (mostly CO on transition metals, and amines and ethers on group 13), ωB97M-V is off by a mean of 13 kJ/mol (12%), and misses the marks that were set beforehand."], "members": [{"member": "AlBr3(C2H4) (L = C2H4, ethylene)", "note": "It's within the check.", "ωB97M-V": 51.7, "PBE0-D3(BJ)": 55.2, "r²SCAN-D4": 50.8, "ωB97M(2)": 48.6, "CCSD(T)": 46.5}, {"member": "AlBr3(CO) (L = CO, carbonyl)", "note": "It's within the check.", "ωB97M-V": 41.7, "PBE0-D3(BJ)": 53.2, "r²SCAN-D4": 55.0, "ωB97M(2)": 44.5, "CCSD(T)": 42.5}, {"member": "AlBr3(PH3) (L = PH3, phosphine)", "note": "It's within the check.", "ωB97M-V": 71.8, "PBE0-D3(BJ)": 84.6, "r²SCAN-D4": 78.2, "ωB97M(2)": 73.8, "CCSD(T)": 74.0}, {"member": "AlBr3(PMe3) (L = PMe3, trimethylphosphine)", "note": "It's within the check.", "ωB97M-V": 149.0, "PBE0-D3(BJ)": 165.4, "r²SCAN-D4": 156.4, "ωB97M(2)": 150.1, "CCSD(T)": 150.0}, {"member": "AlBr3(AsH3) (L = AsH3, arsine)", "note": "It's within the check.", "ωB97M-V": 57.2, "PBE0-D3(BJ)": 67.4, "r²SCAN-D4": 58.9, "ωB97M(2)": 59.8, "CCSD(T)": 58.0}, {"member": "AlBr3(NH3) (L = NH3, ammine)", "note": "It's within the check.", "ωB97M-V": 150.5, "PBE0-D3(BJ)": 152.6, "r²SCAN-D4": 151.4, "ωB97M(2)": 151.1, "CCSD(T)": 151.0}, {"member": "AlBr3(NH2Me) (L = NH2Me, methylamine)", "note": "It's within the check.", "ωB97M-V": 169.4, "PBE0-D3(BJ)": 170.5, "r²SCAN-D4": 168.6, "ωB97M(2)": 170.6, "CCSD(T)": 171.4}, {"member": "AlBr3(NHMe2) (L = NHMe2, dimethylamine)", "note": "It's within the check.", "ωB97M-V": 177.3, "PBE0-D3(BJ)": 176.4, "r²SCAN-D4": 173.3, "ωB97M(2)": 179.0, "CCSD(T)": 180.9}, {"member": "AlBr3(NMe3) (L = NMe3, trimethylamine)", "note": "It's within the check.", "ωB97M-V": 178.8, "PBE0-D3(BJ)": 175.5, "r²SCAN-D4": 171.2, "ωB97M(2)": 180.5, "CCSD(T)": 183.0}, {"member": "AlBr3(py) (L = py, pyridine)", "note": "It's within the check.", "ωB97M-V": 165.6, "PBE0-D3(BJ)": 167.1, "r²SCAN-D4": 164.7, "ωB97M(2)": 167.8, "CCSD(T)": 168.1}, {"member": "AlBr3(NCMe) (L = NCMe, acetonitrile)", "note": "It's within the check. ", "ωB97M-V": 112.0, "PBE0-D3(BJ)": 115.5, "r²SCAN-D4": 116.8, "ωB97M(2)": 112.7, "CCSD(T)": 112.3}, {"member": "AlBr3(OH2) (L = OH2, aqua)", "note": "It's within the check.", "ωB97M-V": 106.4, "PBE0-D3(BJ)": 104.6, "r²SCAN-D4": 106.8, "ωB97M(2)": 104.6, "CCSD(T)": 104.4}, {"member": "AlBr3(OMe2) (L = OMe2, dimethyl ether)", "note": "It's within the check.", "ωB97M-V": 131.5, "PBE0-D3(BJ)": 125.3, "r²SCAN-D4": 126.0, "ωB97M(2)": 131.5, "CCSD(T)": 134.5}, {"member": "AlBr3(thf) (L = thf, tetrahydrofuran)", "note": "It's within the check.", "ωB97M-V": 151.0, "PBE0-D3(BJ)": 144.5, "r²SCAN-D4": 146.1, "ωB97M(2)": 150.6, "CCSD(T)": 153.2}, {"member": "AlBr3(SMe2) (L = SMe2, dimethyl sulfide)", "note": "It's within the check.", "ωB97M-V": 120.3, "PBE0-D3(BJ)": 128.1, "r²SCAN-D4": 122.5, "ωB97M(2)": 120.4, "CCSD(T)": 120.1}], "agreement": {"margin": 4.0, "all methods": {"on_each_member's_sign": {"agree": 15, "disagree": 0}, "on_each_pair's_order": {"agree": 95, "disagree": 1, "too_close_to_tell": 9}}, "PBE0-D3(BJ) against ωB97M-V": {"on_each_member's_sign": {"agree": 15, "disagree": 0}, "on_each_pair's_order": {"agree": 97, "disagree": 0, "too_close_to_tell": 8}, "mean_difference": 3.45, "mean_absolute_difference_as_percent_of_the_mean_size": 4.9, "mean_absolute_difference_in_changes_between_members_as_percent_of_their_mean_size": 14.9}, "r²SCAN-D4 against ωB97M-V": {"on_each_member's_sign": {"agree": 15, "disagree": 0}, "on_each_pair's_order": {"agree": 96, "disagree": 1, "too_close_to_tell": 8}, "mean_difference": 0.833, "mean_absolute_difference_as_percent_of_the_mean_size": 3.4, "mean_absolute_difference_in_changes_between_members_as_percent_of_their_mean_size": 11.5}, "ωB97M(2) against ωB97M-V": {"on_each_member's_sign": {"agree": 15, "disagree": 0}, "on_each_pair's_order": {"agree": 100, "disagree": 0, "too_close_to_tell": 5}, "mean_difference": 0.76, "mean_absolute_difference_as_percent_of_the_mean_size": 1.2, "mean_absolute_difference_in_changes_between_members_as_percent_of_their_mean_size": 3.3}, "CCSD(T) against ωB97M-V": {"on_each_member's_sign": {"agree": 15, "disagree": 0}, "on_each_pair's_order": {"agree": 99, "disagree": 0, "too_close_to_tell": 6}, "mean_difference": 1.05, "mean_absolute_difference_as_percent_of_the_mean_size": 1.7, "mean_absolute_difference_in_changes_between_members_as_percent_of_their_mean_size": 4.6}}}, {"quantity": "the length of the bond that breaks, in Å", "methods_and_checks": ["Relaxed in PBE0-D3(BJ), in the DFT code. On 33 measured gas-phase bond lengths, PBE0-D3(BJ) is off by a mean of 0.009 Å (0.5%), and passes the marks that were set beforehand."], "members": [{"member": "AlBr3(CO) (L = CO, carbonyl)", "PBE0-D3(BJ)": 2.155}, {"member": "AlBr3(PH3) (L = PH3, phosphine)", "PBE0-D3(BJ)": 2.465}, {"member": "AlBr3(PMe3) (L = PMe3, trimethylphosphine)", "PBE0-D3(BJ)": 2.395}, {"member": "AlBr3(AsH3) (L = AsH3, arsine)", "PBE0-D3(BJ)": 2.572}, {"member": "AlBr3(NH3) (L = NH3, ammine)", "PBE0-D3(BJ)": 1.997}, {"member": "AlBr3(NH2Me) (L = NH2Me, methylamine)", "PBE0-D3(BJ)": 1.991}, {"member": "AlBr3(NHMe2) (L = NHMe2, dimethylamine)", "PBE0-D3(BJ)": 1.998}, {"member": "AlBr3(NMe3) (L = NMe3, trimethylamine)", "PBE0-D3(BJ)": 2.013}, {"member": "AlBr3(py) (L = py, pyridine)", "PBE0-D3(BJ)": 1.984}, {"member": "AlBr3(NCMe) (L = NCMe, acetonitrile)", "PBE0-D3(BJ)": 1.967}, {"member": "AlBr3(OH2) (L = OH2, aqua)", "PBE0-D3(BJ)": 1.951}, {"member": "AlBr3(OMe2) (L = OMe2, dimethyl ether)", "PBE0-D3(BJ)": 1.92}, {"member": "AlBr3(thf) (L = thf, tetrahydrofuran)", "PBE0-D3(BJ)": 1.889}, {"member": "AlBr3(SMe2) (L = SMe2, dimethyl sulfide)", "PBE0-D3(BJ)": 2.386}]}]}